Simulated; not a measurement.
{"formula": "Co2SbTe3", "space_group": "Pm", "property": "phonon-limited electrical resistivity", "method": {"name": "An attempt at harmonic phonons and their coupling to each spin's electrons by linear response in PBEsol, without spin–orbit coupling", "program": "dft", "known_error": "It leaves out magnons and disorder of the spins, and in our tests it gave 0.24 to 0.79 times the measured resistivities of seven magnets that are ordered at 300 K, and Fe's current a polarisation of 21%, against 77% measured in a film (arXiv:2412.20531)."}, "notes": ["It's in PBEsol since we don't run r²SCAN's linear response on magnets.", "The remaining notes are on the crystal's structure and ground state.", "r²SCAN can give a metal moments that are too large, or that the real one lacks, and can choose the wrong order."], "structure": {"cell": {"a": 5.285, "b": 3.911, "c": 6.265, "beta": 90.42}, "sites": [["Co", "1a", 0, 0, 0], ["Co", "1b", 0.499, 0.5, 0.5009], ["Sb", "1a", 0.7722, 0, 0.3634], ["Te", "1a", 0.2174, 0, 0.632], ["Te", "1b", 0.2775, 0.5, 0.1408], ["Te", "1b", 0.7214, 0.5, 0.8605]], "relaxed_in": "r²SCAN", "starting_structure": "a calculated one from the Open Quantum Materials Database"}, "values": {"resistivity_300K_microohm_cm": null}, "ground_state": {"method": "r²SCAN", "program": "dft", "energy_above_hull_meV_per_atom": 8, "magnetic_order": "ferromagnetic"}, "notes_on_the_results": {"notes": ["No value is given. PBEsol loses its moments, so the response would be of another state than the ground state's. Either state may be the real one."]}, "run_times": {"this_property": ["PBEsol single point, 3 runs (6 atoms): from 10 s (72 k-points, spin-polarised) to 67 s (672 k-points, spin-polarised) on 4 vCPUs (Intel Xeon), summing to 1.8 min.", "PBEsol relaxation (6 atoms, 280 k-points, spin-polarised, 10 steps): 46 s on 16 vCPUs (Intel Xeon).", "Together these used 19 vCPU-minutes."]}}